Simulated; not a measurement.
{"formula": "Hf2(CN2)N2", "space_group": "P-3m1", "property": "phonon spectrum", "method": {"name": "harmonic phonons by finite displacements in r²SCAN", "program": "The DFT code for the forces and phonopy 4.13 for the interpolation, with our own scripts for the force constants and sums", "known_error": "In our tests of r²SCAN on insulators without moments, the highest optical frequency at Γ, without any longitudinal shift, was typically 1.3% from the measured one (91 crystals) and the entropy at 298 K 1.2% (62), with nine in ten within about 6 and 4%, but one soft polar mode was 30% too low."}, "notes": ["The force constants are from frozen waves at 8 distinct wavevectors, on a superlattice that is at least 14 Å across.", "The LO–TO splitting is from Born charges and ε∞ found by perturbation theory with r²SCAN.", "The optical frequencies at Γ are without the shift of the longitudinal modes.", "The sums over the modes are given whether or not the crystal survives to each temperature, and leave out anharmonicity and thermal expansion.", "An instability between the calculated wavevectors could be missed, as could a weak one to a uniform strain.", "The Debye temperature is that of a Debye spectrum with the same mean frequency, and can lie far from the usual one, which rests on the sound waves.", "The dispersion's lines are in the reciprocal axes of the conventional cell, and run from Γ up to the wave that doubles the primitive cell. A point with * is interpolated, which is least sure for the lowest branches, and can make a real mode imaginary. At ζ = 0 the longitudinal modes have their shift for that direction.", "The values leave out spin–orbit coupling.", "The remaining notes are on the crystal's structure and ground state.", "The gap in r²SCAN is typically 20 to 30% too narrow, by our tests."], "values": {"has_imaginary_modes": false, "highest_frequency_cm-1": 2238, "optical_frequencies_at_gamma_cm-1": [116, 116, 162, 162, 191, 191, 205, 272, 561, 586, 586, 615, 642, 642, 668, 668, 1332, 2112], "highest_longitudinal_frequency_at_gamma_cm-1": 2238, "frequencies_at_zone_boundary_cm-1": {"A": [17, 17, 108, 115, 115, 160, 163, 163, 189, 189, 359, 587, 587, 617, 642, 642, 656, 668, 668, 1331, 2238], "M": [79, 124, 127, 141, 192, 196, 201, 222, 227, 260, 279, 487, 509, 526, 647, 663, 664, 728, 773, 1328, 2040], "L": [80, 118, 125, 143, 170, 188, 227, 227, 238, 260, 278, 481, 508, 534, 647, 663, 663, 732, 771, 1328, 2043]}, "dispersion_cm-1": {"(ζ, 0, 0)": {"ζ = 0": [0, 0, 0, 116, 116, 162, 191, 191, 205, 222, 272, 561, 586, 615, 640, 642, 668, 668, 756, 1332, 2112], "ζ = 1/8*": [27, 27, 72, 119, 136, 167, 192, 196, 200, 224, 277, 535, 577, 602, 642, 647, 666, 692, 757, 1331, 2099], "ζ = 1/4": [53, 69, 129, 130, 158, 176, 190, 207, 214, 226, 279, 501, 549, 574, 644, 656, 666, 721, 760, 1330, 2072], "ζ = 3/8*": [72, 104, 139, 139, 182, 186, 195, 218, 226, 246, 279, 486, 519, 544, 646, 662, 665, 730, 768, 1329, 2049], "ζ = 1/2": [79, 124, 127, 141, 192, 196, 201, 222, 227, 260, 279, 487, 509, 526, 647, 663, 664, 728, 773, 1328, 2040]}, "(ζ, ζ, 0)": {"ζ = 0": [0, 0, 0, 116, 116, 162, 191, 191, 205, 222, 272, 561, 586, 615, 640, 642, 668, 668, 756, 1332, 2112], "ζ = 1/6*": [71, 82, 127, 148, 156, 179, 189, 215, 219, 232, 276, 492, 547, 562, 646, 657, 665, 733, 753, 1329, 2063], "ζ = 1/4": [102, 113, 126, 164, 170, 187, 207, 216, 250, 251, 272, 482, 506, 524, 652, 660, 674, 749, 751, 1328, 2039], "ζ = 1/3*": [115, 115, 127, 171, 171, 195, 215, 215, 260, 260, 269, 484, 495, 495, 657, 657, 681, 753, 753, 1327, 2031], "ζ = 1/2": [79, 124, 127, 141, 192, 196, 201, 222, 227, 260, 279, 487, 509, 526, 647, 663, 664, 728, 773, 1328, 2040]}, "(0, 0, ζ)": {"ζ = 0": [0, 0, 0, 116, 116, 162, 162, 191, 191, 205, 354, 586, 586, 615, 642, 642, 656, 668, 668, 1332, 2238], "ζ = 1/8*": [7, 7, 34, 116, 116, 162, 162, 191, 191, 200, 354, 586, 586, 615, 642, 642, 656, 668, 668, 1332, 2238], "ζ = 1/4*": [12, 12, 66, 115, 115, 162, 162, 188, 190, 190, 356, 587, 587, 616, 642, 642, 656, 668, 668, 1332, 2238], "ζ = 3/8*": [16, 16, 94, 115, 115, 163, 163, 171, 189, 189, 358, 587, 587, 617, 642, 642, 656, 668, 668, 1331, 2238], "ζ = 1/2": [17, 17, 108, 115, 115, 160, 163, 163, 189, 189, 359, 587, 587, 617, 642, 642, 656, 668, 668, 1331, 2238]}}, "density_of_states": {"bin_width_cm-1": 200, "percent_of_modes": [32, 20, 14, 24, 0, 0, 5, 0, 0, 0, 5, 0]}, "mean_frequency_cm-1": 494, "mean_frequency_by_element_cm-1": {"Hf": 158, "C": 853, "N": 572}, "debye_temperature_of_the_mean_frequency_K": 948, "widest_gap_cm-1": 699, "branch_groups": [{"branches": 11, "range_cm-1": [0, 359], "kinetic_energy_percent": {"Hf": 53, "N": 38}}, {"branches": 8, "range_cm-1": [478, 773], "kinetic_energy_percent": {"N": 81, "C": 17}}, {"branches": 1, "range_cm-1": [1326, 1332], "kinetic_energy_percent": {"N": 100}}, {"branches": 1, "range_cm-1": [2031, 2238], "kinetic_energy_percent": {"C": 71, "N": 29}}], "zero_point_energy_meV_per_atom": 91.9, "vibrational_free_energy_meV_per_atom": {"50 K": 92, "100 K": 90, "200 K": 81, "298 K": 65, "600 K": -17, "1000 K": -176}, "vibrational_entropy_J_per_K_mol_atoms": {"50 K": 1.4, "100 K": 5.1, "200 K": 12.6, "298 K": 18.7, "600 K": 32.3, "1000 K": 43.7}, "isochoric_heat_capacity_J_per_K_mol_atoms": {"50 K": 3.1, "100 K": 8.0, "200 K": 13.6, "298 K": 17.0, "600 K": 21.5, "1000 K": 23.3}, "isochoric_specific_heat_at_298_K_J_per_g_K": 0.28, "mean_on_site_force_constant_N_per_m": {"Hf": 349, "C": 865, "N": 398}, "rms_displacement_along_one_axis_at_298_K_Å": {"Hf": 0.066, "C": 0.089, "N": 0.093}, "rms_displacement_along_one_axis_at_0_K_Å": {"Hf": 0.028, "C": 0.058, "N": 0.058}, "rms_displacement_by_axis_at_298_K_Å": {"Hf": {"c": 0.061, "perpendicular to c": 0.068}, "C": {"c": 0.068, "perpendicular to c": 0.098}, "N": {"c": 0.071, "perpendicular to c": 0.102}}}, "structure": {"cell": {"a": 3.515, "c": 8.04}, "sites": [["Hf", "2d", "1/3", "2/3", 0.3358], ["C", "1a", 0, 0, 0], ["N", "2c", 0, 0, 0.1524], ["N", "2d", "1/3", "2/3", 0.6057]], "relaxed_in": "r²SCAN", "starting_structure": "a calculated one, made by putting other elements into a structure from the Materials Project or the Crystallography Open Database and relaxing it with the learned potential PET-OMat"}, "ground_state": {"method": "r²SCAN", "program": "dft", "energy_above_hull_meV_per_atom": 0, "magnetic_order": "none"}, "notes_on_the_results": {"notes": ["The zone's boundary is listed only where a wave doubles the cell. The softest mode there has 86% of its kinetic energy on Hf and 14% on N, and moves the atoms mostly perpendicular to c."]}, "run_times": {"this_property": ["r²SCAN single point, 29 runs: from 6 s (7 atoms, 256 k-points) to 46 s (14 atoms, 128 k-points) on 4 vCPUs, summing to 15 min.", "r²SCAN single point, 26 runs (28 atoms, 64 k-points): 17 to 40 s each on 16 vCPUs, summing to 9.5 min.", "r²SCAN DFPT permittivity and Born charges with their ground state (7 atoms, 144 k-points, further k-points of its own for the field's response): 27 s on 4 vCPUs (AMD EPYC).", "phonopy, phonon spectrum and thermal properties from given force constants (7 atoms): 3 s on 4 vCPUs (AMD EPYC).", "phonopy, phonon density of states from given force constants (7 atoms): 2 s on 4 vCPUs (AMD EPYC).", "phonopy, phonon dispersion from given force constants (7 atoms): 1 s on 4 vCPUs (AMD EPYC).", "Together these used 3.6 vCPU-hours."]}}